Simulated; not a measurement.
{"series": "Capture at the (+2/+1) level of Hf_Si in α-quartz SiO₂, alone and with a neighbouring defect", "what_changes": "the neighbour", "about": "These values are gathered from the members' own records, and the series may have further members that aren't given here. A pair of members is compared in the methods that have both. The methods disagree on it if two put it in opposite orders, each by more than any stated margin, and it's otherwise too close to tell if one is within that margin. Signs are counted likewise. A percentage is null where the mean size is within the margin. Agreement between methods doesn't show that they're right.", "quantities": [{"quantity": "the level above the valence band, in eV", "methods_and_checks": ["DFT, in supercells of 120 to 224 sites, with the screened hybrid HSE06, r²SCAN with 1/ε∞ of exact exchange (DD-r²SCAN), the middle-range hybrid HISS and plain r²SCAN. Each has its own band edges and its own curves, along the line between the two charges' minima. A small v is a vacancy. HSE06's levels passed their lab check, missing 55 measured ones, mostly in Si, Ge and GaN, by 0.13 eV on average (10% of the gap), while HISS's and r²SCAN's failed it. HSE06's differences within a host missed by 0.14 eV, nearly their own mean size, its only three in oxides were about 0.4 eV too shallow, and no gate oxide or silicon nitride was checked."], "members": [{"member": "C_O–Hf_Si", "note": "Its own record has further notes. In C_O–Hf_Si(+2), Hf has left its site. In C_O–Hf_Si(+1), Hf has left its site. The search for starts, in HSE06 or r²SCAN, met a state well under its own lowest C_O–Hf_Si(+2), at this charge or another, in which the host had rearranged further or another defect had formed. That state wasn't taken as a start.", "HSE06": 2.47, "DD-r²SCAN": 3.96, "HISS": 3.08, "r²SCAN": 1.56}, {"member": "Hf_Si–O_i", "note": "Its own record has further notes. In Hf_Si–O_i(+2), Hf has left its site. In Hf_Si–O_i(+1), Hf has left its site.", "HSE06": 1.17, "DD-r²SCAN": 2.79, "HISS": 1.74, "r²SCAN": 0.39}, {"member": "Hf_Si–S_O", "note": "Its own record has further notes. In Hf_Si–S_O(+2), Hf has left its site. In Hf_Si–S_O(+2), S has left its site. In Hf_Si–S_O(+1), Hf has left its site. The search for starts, in HSE06 or r²SCAN, met a state well under its own lowest Hf_Si–S_O(+2), at this charge or another, in which the host had rearranged further or another defect had formed. That state wasn't taken as a start.", "HSE06": 1.1, "DD-r²SCAN": 2.52, "HISS": 1.71, "r²SCAN": 0.1}, {"member": "Hf_Si–Cu_i", "note": "Its own record has further notes.", "HSE06": 1.48, "DD-r²SCAN": 3.56, "HISS": 2.08, "r²SCAN": 0.64}], "agreement": {"margin": 0.03, "all methods": {"on_each_member's_sign": {"agree": 4, "disagree": 0}, "on_each_pair's_order": {"agree": 5, "disagree": 0, "too_close_to_tell": 1}}, "DD-r²SCAN against HSE06": {"on_each_member's_sign": {"agree": 4, "disagree": 0}, "on_each_pair's_order": {"agree": 6, "disagree": 0}, "mean_difference": 1.65, "mean_absolute_difference_as_percent_of_the_mean_size": 106.3, "mean_absolute_difference_in_changes_between_members_as_percent_of_their_mean_size": 47.7}, "HISS against HSE06": {"on_each_member's_sign": {"agree": 4, "disagree": 0}, "on_each_pair's_order": {"agree": 5, "disagree": 0, "too_close_to_tell": 1}, "mean_difference": 0.597, "mean_absolute_difference_as_percent_of_the_mean_size": 38.4, "mean_absolute_difference_in_changes_between_members_as_percent_of_their_mean_size": 2.9}, "r²SCAN against HSE06": {"on_each_member's_sign": {"agree": 4, "disagree": 0}, "on_each_pair's_order": {"agree": 6, "disagree": 0}, "mean_difference": -0.883, "mean_absolute_difference_as_percent_of_the_mean_size": 56.8, "mean_absolute_difference_in_changes_between_members_as_percent_of_their_mean_size": 16.5}}}, {"quantity": "the mean of the two charges' relaxation energies, in eV", "methods_and_checks": ["DFT, in supercells of 120 to 224 sites, with the screened hybrid HSE06, r²SCAN with 1/ε∞ of exact exchange (DD-r²SCAN), the middle-range hybrid HISS and plain r²SCAN. Each has its own band edges and its own curves, along the line between the two charges' minima. A small v is a vacancy. These missed their lab check: 20 in HSE06, mostly in GaN, were too large by 0.17 eV on average (53% of their mean), as an offset and not a factor, though changes within a host were good to 28%."], "members": [{"member": "C_O–Hf_Si", "note": "Its own record has further notes. In C_O–Hf_Si(+2), Hf has left its site. In C_O–Hf_Si(+1), Hf has left its site.", "HSE06": 1.34, "DD-r²SCAN": 1.46, "HISS": 1.43, "r²SCAN": 1.27}, {"member": "Hf_Si–O_i", "note": "Its own record has further notes. In Hf_Si–O_i(+2), Hf has left its site. In Hf_Si–O_i(+1), Hf has left its site. r²SCAN's rests on an extended curve.", "HSE06": 1.67, "DD-r²SCAN": 1.86, "HISS": 1.82, "r²SCAN": 1.44}, {"member": "Hf_Si–S_O", "note": "Its own record has further notes. In Hf_Si–S_O(+2), Hf has left its site. In Hf_Si–S_O(+2), S has left its site. In Hf_Si–S_O(+1), Hf has left its site. r²SCAN's rests on an extended curve.", "HSE06": 3.09, "DD-r²SCAN": 3.54, "HISS": 3.44, "r²SCAN": 2.69}, {"member": "Hf_Si–Cu_i", "note": "Its own record has further notes. r²SCAN's rests on an extended curve.", "HSE06": 1.41, "DD-r²SCAN": 1.5, "HISS": 1.5, "r²SCAN": 1.25}], "agreement": {"margin": 0.03, "all methods": {"on_each_member's_sign": {"agree": 4, "disagree": 0}, "on_each_pair's_order": {"agree": 5, "disagree": 0, "too_close_to_tell": 1}}, "DD-r²SCAN against HSE06": {"on_each_member's_sign": {"agree": 4, "disagree": 0}, "on_each_pair's_order": {"agree": 6, "disagree": 0}, "mean_difference": 0.213, "mean_absolute_difference_as_percent_of_the_mean_size": 11.3, "mean_absolute_difference_in_changes_between_members_as_percent_of_their_mean_size": 20.9}, "HISS against HSE06": {"on_each_member's_sign": {"agree": 4, "disagree": 0}, "on_each_pair's_order": {"agree": 6, "disagree": 0}, "mean_absolute_difference_as_percent_of_the_mean_size": 9.1, "mean_absolute_difference_in_changes_between_members_as_percent_of_their_mean_size": 15.2}, "r²SCAN against HSE06": {"on_each_member's_sign": {"agree": 4, "disagree": 0}, "on_each_pair's_order": {"agree": 5, "disagree": 0, "too_close_to_tell": 1}, "mean_difference": -0.215, "mean_absolute_difference_as_percent_of_the_mean_size": 11.5, "mean_absolute_difference_in_changes_between_members_as_percent_of_their_mean_size": 19.2}}}, {"quantity": "the classical barrier to capturing a hole, in eV, where the level is in the gap and the curves give one under 2.5", "methods_and_checks": ["DFT, in supercells of 120 to 224 sites, with the screened hybrid HSE06, r²SCAN with 1/ε∞ of exact exchange (DD-r²SCAN), the middle-range hybrid HISS and plain r²SCAN. Each has its own band edges and its own curves, along the line between the two charges' minima. A small v is a vacancy. These missed their lab check: half of 16 in HSE06 were 0.12 to 2.3 eV where the measured activation energy is under 0.09, so a high one doesn't show that the real capture is slow."], "members": [{"member": "C_O–Hf_Si", "note": "Its own record has further notes. In C_O–Hf_Si(+2), Hf has left its site. In C_O–Hf_Si(+1), Hf has left its site.", "r²SCAN": 0.02}, {"member": "Hf_Si–O_i", "note": "Its own record has further notes. In Hf_Si–O_i(+2), Hf has left its site. In Hf_Si–O_i(+1), Hf has left its site. r²SCAN's rests on an extended curve.", "HSE06": 0.03, "HISS": 0.0}, {"member": "Hf_Si–S_O", "note": "Its own record has further notes. In Hf_Si–S_O(+2), Hf has left its site. In Hf_Si–S_O(+2), S has left its site. In Hf_Si–S_O(+1), Hf has left its site.", "DD-r²SCAN": 0.03}, {"member": "Hf_Si–Cu_i", "note": "Its own record has further notes. DD-r²SCAN's rests on an extended curve.", "HSE06": 0.01, "r²SCAN": 0.09}]}]}